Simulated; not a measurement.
{"formula": "Sr6Bi3Sb", "space_group": "P2_1/c", "property": "orbital make-up of the electronic states", "method": {"name": "r²SCAN+rVV10, with Löwdin's projections of the states", "program": "our DFT code", "known_error": "In our tests on 61 crystals, our DFT code and VASP agreed within 0.05 eV on a centre and 1 point on a share nine times in ten, but another choice of orbitals often changes a share by 10 to 60% of itself, and typically moves a centre by 0.1 eV, or by 0.3 for an early metal's d and 0.7 for a metal's p."}, "notes": ["Our DFT code projects the states on free atoms' orbitals, made orthogonal by Löwdin's method, and our own script averages over energy, so counts and shares are approximate.", "A shell's centre is the mean energy of the middle 80% of its filled states, over all its element's atoms, and its marks are the means around their 10% and 90% points. Its count includes its share of the bonds, so a formally empty shell has one too.", "Energies are from the valence-band top, and states are counted down to −17 eV. A shell may have gaps between its marks, so its centre is a mean and needn't be a level. Weight in a distant band can pull a mark far out, and the centre too.", "The shares of the highest filled and the lowest empty state are means over any states that are degenerate with them. Those within 0.3 eV can differ, since a flatter band nearby can outweigh that state.", "The empty d shell of Sr is projected on for the shares, and not for the counts.", "The d shell of Sr is wide enough to take in part of the neighbours' states, so its weight in the filled states can be too high.", "These states are calculated without spin–orbit coupling, which would split Bi 6p and Sb 5p, and could mix or swap the make-up of the band edges.", "The remaining notes are on the crystal's structure and ground state.", "The ground state's two gaps alone don't show whether spin–orbit coupling has inverted the bands.", "Without spin–orbit coupling, the gap in r²SCAN+rVV10 of a compound of Pb, Bi or Po can be far wider than the real one, as it is in PbTe and Bi₂Te₃.", "With spin–orbit coupling a gap in r²SCAN+rVV10 is usually too narrow, unless the bands are inverted, so it needn't be nearer the real one than the gap without."], "caution": "Some of these results are doubtful; see the notes after them.", "values": {"filled_shells": {"Bi 6s": {"electrons_per_atom": 1.8, "centre_eV": -9.49, "lower_mark_eV": -9.7, "upper_mark_eV": -9.4}, "Bi 6p": {"electrons_per_atom": 4.9, "centre_eV": -0.87, "lower_mark_eV": -1.9, "upper_mark_eV": -0.2}, "Sb 5s": {"electrons_per_atom": 1.8, "centre_eV": -8.04, "lower_mark_eV": -8.1, "upper_mark_eV": -7.6}, "Sb 5p": {"electrons_per_atom": 5.0, "centre_eV": -1.11, "lower_mark_eV": -2.0, "upper_mark_eV": -0.3}}, "shares_within_0.3_eV_of_the_valence_band_top_percent": {"Bi 6p": 60, "Sr 4d": 25, "Sb 5p": 11, "the rest": 3}, "shares_within_0.3_eV_of_the_conduction_band_bottom_percent": {"Sr 4d": 24, "Bi 6s": 12, "Bi 6p": 9, "Sb 5s": 4, "Sb 5p": 2, "the rest": 49}, "shares_of_the_highest_filled_state_percent": {"Bi 6p": 62, "Sr 4d": 28, "Sb 5p": 8, "the rest": 1}, "shares_of_the_lowest_empty_state_percent": {"Sr 4d": 18, "Bi 6s": 15, "Sb 5s": 5, "Bi 6p": 4, "the rest": 58}}, "structure": {"cell": {"a": 8.258, "b": 8.828, "c": 14.233, "beta": 124.95}, "sites": [["Sr", "4e", 0.1137, 0.1832, 0.4311], ["Sr", "4e", 0.2405, 0.6902, 0.4227], ["Sr", "4e", 0.4065, 0.0802, 0.2516], ["Bi", "2a", 0, 0, 0], ["Bi", "4e", 0.2207, 0.0798, 0.7468], ["Sb", "2d", 0.5, 0, 0.5]], "relaxed_in": "r²SCAN+rVV10", "starting_structure": "a calculated one from the Alexandria database"}, "ground_state": {"method": "r²SCAN+rVV10", "program": "our DFT code", "energy_above_hull_meV_per_atom": 89, "magnetic_order": "none"}, "notes_on_the_results": {"notes": ["At the conduction-band bottom the band is so light that few k-points lie near it, so the shares within 0.3 eV of it may be off by 10 points.", "The rest of the states lies in shells that aren't named, such as most elements' outer s, or in no orbital, as between the atoms. At the conduction-band bottom it is so large that the named shells are a poor description. Most metals' empty p shells aren't projected on, so their neighbours' counts and shares take in part of that weight."]}, "run_times": {"this_property": ["Our DFT code, r²SCAN+rVV10 single point with density of states, 2 runs (20 atoms, 48 k-points, 245-point k-mesh for the density of states): 1.7 to 1.8 min each on 16 vCPUs (AMD EPYC).", "Of these, the runs added for the analysis of the shells (methods run: r²SCAN+rVV10) used 28 vCPU-minutes.", "Of these, the runs added for the analysis of the band edges (methods run: r²SCAN+rVV10) used 27 vCPU-minutes.", "A calculation may also rest on runs that weren't added for it."]}}